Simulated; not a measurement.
{"formula": "K4VBr6", "space_group": "R-3c", "property": "altermagnetism and spin splitting", "method": {"name": "r²SCAN+U+rVV10 (U = 1 eV on V)", "program": "dft", "known_error": "Its classing of a given order agreed with a second analysis for all 137 antiferromagnets in our tests, and r²SCAN overstated the largest splitting by 40% in the one metal that we set against photoemission (Yang et al., arXiv:2405.12575)."}, "notes": ["These values belong to the calculated collinear order, which may well not be the real one, and another order would have others.", "The splittings leave out spin–orbit coupling, and are between each band and the same band of the other spin at its k-point. A mean splitting is over a mesh of 251 k-points that is skewed to keep off the planes where symmetry allows no splitting. Bands are paired in order of energy, which understates a splitting where they cross.", "The remaining notes are on the crystal's structure and ground state.", "In our tests on five chlorides and bromides, the gap in r²SCAN with a U was up to 1.5 eV too narrow.", "r²SCAN+U+rVV10 can choose the wrong magnetic order, or give one to a crystal that really has none."], "caution": "Some of these results are doubtful; see the notes after them.", "structure": {"cell": {"a": 12.45, "c": 15.421}, "sites": [["K", "6a", 0, 0, 0.25], ["K", "18e", 0.3789, 0, 0.25], ["V", "6b", 0, 0, 0], ["Br", "36f", 0.0325, 0.1902, 0.3997]], "relaxed_in": "r²SCAN+U+rVV10 (U = 1 eV on V)", "starting_structure": "a guess, made by putting other elements into another crystal's structure, and relaxing or resizing it with learned potentials"}, "values": {"is_altermagnet": true, "largest_spin_moment_within_a_sphere_μB": 2.61, "wave_type": "g", "mean_splitting_in_the_top_1_eV_of_filled_states_eV": 0.001, "mean_splitting_in_the_bottom_1_eV_of_empty_states_eV": 0.005, "largest_splitting_in_those_filled_states_eV": 0.005, "is_clearly_below_other_sorts_of_order": false, "best_other_order_less_best_altermagnet_meV_per_magnetic_atom": 0.1}, "ground_state": {"method": "r²SCAN+U+rVV10", "program": "dft", "energy_above_hull_meV_per_atom": 0, "magnetic_order": "antiferromagnetic", "kind_of_order_is_decided_in_this_method": false}, "notes_on_the_results": {"notes": ["In the calculated order, spins are opposed in all of the V–V pairs at 7.63 Å and in all at 7.71 Å. The real crystal's pattern can be another.", "It is an altermagnet, of g-wave type. No translation or inversion takes one spin's atoms to the other's, but a twofold rotation does. So the two spins' bands are split, with a sign that changes across four surfaces through Γ. Of the orders that were searched, the best that isn't an altermagnet lies within 0.5 meV per V of it, which is too close to rank. That compares the best order of each sort on the structure and k-points of the search's rougher runs, and so leaves out what each gains by relaxing. An order that alternates from cell to cell is no altermagnet. For each of the 3 distinct ways to double the cell, the one that is most like this order was also run, with no atom moved from this order's own relaxed structure. The lowest of those, which alternates across the (101) planes, lies within 0.5 meV per V of it, which is too close to rank. The energy that is given for the best other order counts the lowest of the doubled cells too.", "The remaining notes are on the crystal's structure and ground state.", "The magnetic order is undecided, since the lowest states are too close to rank with confidence. The spins lie 7.6 Å or more apart and hardly couple, so they would be paramagnetic at all but the lowest temperatures.", "The gap depends on the order: in r²SCAN+U+rVV10 and on the same k-points, another state, with a net moment of 3.0 μB per formula unit, has a gap that is 0.09 eV narrower."]}, "run_times": {"this_property": ["r²SCAN+U+rVV10 single point with band energies (22 atoms, 54 k-points, bands at 125 k-points, spin-polarised): 62 s on 16 vCPUs (Intel Xeon).", "r²SCAN+U+rVV10 single point, 4 runs (spin-polarised): from 29 s (22 atoms, 32 k-points) to 48 s (44 atoms, 16 k-points) on 16 vCPUs (Intel Xeon), summing to 2.6 min.", "Together these used 58 vCPU-minutes."]}}